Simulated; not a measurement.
{"formula": "BeP2O6", "space_group": "C222_1", "property": "Raman spectrum", "method": {"name": "harmonic modes at Γ, from force constants, Born charges and Raman tensors by perturbation theory in r²SCAN, with Placzek's formula for a powder's areas at 532 nm and 300 K, off resonance", "program": "The DFT code, with our own scripts for the modes, their symmetries and their areas", "known_error": "In our tests on 40 insulators, half of 110 measured Raman lines were met within 1.4%, and nine in ten within 7%; the line of largest area was the one that is measured strongest in 8 of 10 crystals (whose spectra we took from memory), and no efficiency was set against a measured one."}, "notes": ["Strongest means of largest area. Widths aren't calculated, and a narrow line may stand taller.", "A mode whose frequency is imaginary or zero has no Raman strength.", "Only a few kinds of bond are examined in naming a mode's motion, so it may also stretch others.", "A negative frequency is an imaginary one.", "Stability away from Γ wasn't calculated.", "The remaining notes are on the crystal's structure and ground state.", "A real form can lie above another if it is made at high pressure or temperature. DFT can also misrank two forms, as r²SCAN puts rutile above anatase, and hcp Co above bcc.", "The gap in r²SCAN is typically 20 to 30% too narrow, by our tests."], "caution": "Some of these results are doubtful; see the notes after them.", "values": {"lines_allowed_by_symmetry": 105, "strongest_line_cm-1": 1257, "strongest_line_percent_of_area": 19, "strongest_line_efficiency_1e-9_per_cm_per_sr": 21, "total_efficiency_1e-9_per_cm_per_sr": 110, "lines": [{"frequency_cm-1": -27, "symmetry": "B1", "area_percent_of_strongest": null, "kinetic_energy_and_motion": "O 73%, P 26%"}, {"frequency_cm-1": -26, "symmetry": "B3", "area_percent_of_strongest": null, "kinetic_energy_and_motion": "O 81%, P 18%"}, {"frequency_cm-1": 69, "symmetry": "B2", "area_percent_of_strongest": "<1", "kinetic_energy_and_motion": "O 85%"}, {"frequency_cm-1": 74, "symmetry": "A", "area_percent_of_strongest": 11, "kinetic_energy_and_motion": "O 72%, P 24%"}, {"frequency_cm-1": 78, "symmetry": "B3", "area_percent_of_strongest": 10, "kinetic_energy_and_motion": "O 71%, P 27%"}, {"frequency_cm-1": 79, "symmetry": "B1", "area_percent_of_strongest": 1, "kinetic_energy_and_motion": "O 82%, P 17%"}, {"frequency_cm-1": 91, "symmetry": "B2", "area_percent_of_strongest": "<1", "kinetic_energy_and_motion": "O 82%, P 15%"}, {"frequency_cm-1": 99, "symmetry": "B1", "area_percent_of_strongest": 10, "kinetic_energy_and_motion": "O 86%"}, {"frequency_cm-1": 109, "symmetry": "B1", "area_percent_of_strongest": "<1", "kinetic_energy_and_motion": "O 85%"}, {"frequency_cm-1": 113, "symmetry": "A", "area_percent_of_strongest": 9, "kinetic_energy_and_motion": "O 73%, P 25%"}, {"frequency_cm-1": 127, "symmetry": "B2", "area_percent_of_strongest": 4, "kinetic_energy_and_motion": "O 78%, P 18%"}, {"frequency_cm-1": 128, "symmetry": "B3", "area_percent_of_strongest": "<1", "kinetic_energy_and_motion": "O 93%"}, {"frequency_cm-1": 148, "symmetry": "B1", "area_percent_of_strongest": "<1", "kinetic_energy_and_motion": "O 83%, P 17%"}, {"frequency_cm-1": 163, "symmetry": "B2", "area_percent_of_strongest": "<1", "kinetic_energy_and_motion": "O 86%"}, {"frequency_cm-1": 176, "symmetry": "A", "area_percent_of_strongest": 7, "kinetic_energy_and_motion": "O 76%, P 22%"}, {"frequency_cm-1": 183, "symmetry": "B1", "area_percent_of_strongest": "<1", "kinetic_energy_and_motion": "O 88%"}, {"frequency_cm-1": 185, "symmetry": "A", "area_percent_of_strongest": 9, "kinetic_energy_and_motion": "O 78%, P 19%"}, {"frequency_cm-1": 201, "symmetry": "B3", "area_percent_of_strongest": "<1", "kinetic_energy_and_motion": "O 90%"}, {"frequency_cm-1": 210, "symmetry": "B2", "area_percent_of_strongest": 2, "kinetic_energy_and_motion": "O 87%"}, {"frequency_cm-1": 216, "symmetry": "A", "area_percent_of_strongest": 2, "kinetic_energy_and_motion": "O 86%"}, {"frequency_cm-1": 227, "symmetry": "B3", "area_percent_of_strongest": "<1", "kinetic_energy_and_motion": "O 95%"}, {"frequency_cm-1": 238, "symmetry": "B1", "area_percent_of_strongest": "<1", "kinetic_energy_and_motion": "O 76%, P 22%"}, {"frequency_cm-1": 248, "symmetry": "B2", "area_percent_of_strongest": 1, "kinetic_energy_and_motion": "O 85%"}, {"frequency_cm-1": 257, "symmetry": "B3", "area_percent_of_strongest": "<1", "kinetic_energy_and_motion": "O 75%, P 23%"}, {"frequency_cm-1": 260, "symmetry": "A", "area_percent_of_strongest": 10, "kinetic_energy_and_motion": "O 96%"}, {"frequency_cm-1": 267, "symmetry": "B2", "area_percent_of_strongest": 6, "kinetic_energy_and_motion": "O 85%"}, {"frequency_cm-1": 283, "symmetry": "B1", "area_percent_of_strongest": "<1", "kinetic_energy_and_motion": "O 75%, P 24%"}, {"frequency_cm-1": 292, "symmetry": "A", "area_percent_of_strongest": 8, "kinetic_energy_and_motion": "O 68%, P 22%"}, {"frequency_cm-1": 294, "symmetry": "B3", "area_percent_of_strongest": 5, "kinetic_energy_and_motion": "O 88%"}, {"frequency_cm-1": 309, "symmetry": "A", "area_percent_of_strongest": 4, "kinetic_energy_and_motion": "O 89%"}, {"frequency_cm-1": 341, "symmetry": "B1", "area_percent_of_strongest": "<1", "kinetic_energy_and_motion": "O 87%"}, {"frequency_cm-1": 343, "symmetry": "B3", "area_percent_of_strongest": 4, "kinetic_energy_and_motion": "O 81%, P 16%"}, {"frequency_cm-1": 366, "symmetry": "B1", "area_percent_of_strongest": 13, "kinetic_energy_and_motion": "O 68%, P 19%"}, {"frequency_cm-1": 370, "symmetry": "A", "area_percent_of_strongest": 11, "kinetic_energy_and_motion": "O 82%"}, {"frequency_cm-1": 379, "symmetry": "B2", "area_percent_of_strongest": 1, "kinetic_energy_and_motion": "O 86%"}, {"frequency_cm-1": 383, "symmetry": "B1", "area_percent_of_strongest": 2, "kinetic_energy_and_motion": "O 83%"}, {"frequency_cm-1": 383, "symmetry": "B3", "area_percent_of_strongest": 7, "kinetic_energy_and_motion": "O 54%, P 32%"}, {"frequency_cm-1": 388, "symmetry": "A", "area_percent_of_strongest": 12, "kinetic_energy_and_motion": "O 85%"}, {"frequency_cm-1": 389, "symmetry": "B2", "area_percent_of_strongest": "<1", "kinetic_energy_and_motion": "O 77%, P 19%"}, {"frequency_cm-1": 404, "symmetry": "B2", "area_percent_of_strongest": 6, "kinetic_energy_and_motion": "O 76%"}, {"frequency_cm-1": 407, "symmetry": "B3", "area_percent_of_strongest": 2, "kinetic_energy_and_motion": "O 90%"}, {"frequency_cm-1": 421, "symmetry": "B1", "area_percent_of_strongest": 8, "kinetic_energy_and_motion": "O 62%, P 26%"}, {"frequency_cm-1": 424, "symmetry": "B2", "area_percent_of_strongest": 2, "kinetic_energy_and_motion": "O 73%, P 24%"}, {"frequency_cm-1": 426, "symmetry": "B3", "area_percent_of_strongest": "<1", "kinetic_energy_and_motion": "O 63%, P 25%"}, {"frequency_cm-1": 427, "symmetry": "B3", "area_percent_of_strongest": 2, "kinetic_energy_and_motion": "O 83%"}, {"frequency_cm-1": 438, "symmetry": "A", "area_percent_of_strongest": 4, "kinetic_energy_and_motion": "O 92%"}, {"frequency_cm-1": 452, "symmetry": "B1", "area_percent_of_strongest": "<1", "kinetic_energy_and_motion": "O 54%, P 35%"}, {"frequency_cm-1": 456, "symmetry": "B2", "area_percent_of_strongest": "<1", "kinetic_energy_and_motion": "O 59%, P 24%, Be 17%"}, {"frequency_cm-1": 465, "symmetry": "A", "area_percent_of_strongest": 9, "kinetic_energy_and_motion": "O 71%, P 20%"}, {"frequency_cm-1": 472, "symmetry": "B2", "area_percent_of_strongest": 7, "kinetic_energy_and_motion": "O 74%, P 23%"}, {"frequency_cm-1": 473, "symmetry": "B1", "area_percent_of_strongest": 2, "kinetic_energy_and_motion": "O 72%, P 27%"}, {"frequency_cm-1": 476, "symmetry": "B3", "area_percent_of_strongest": 2, "kinetic_energy_and_motion": "O 65%, P 26%"}, {"frequency_cm-1": 479, "symmetry": "A", "area_percent_of_strongest": 13, "kinetic_energy_and_motion": "O 80%, P 16%"}, {"frequency_cm-1": 498, "symmetry": "A", "area_percent_of_strongest": 18, "kinetic_energy_and_motion": "O 74%, P 22%"}, {"frequency_cm-1": 513, "symmetry": "B2", "area_percent_of_strongest": "<1", "kinetic_energy_and_motion": "O 67%, P 21%"}, {"frequency_cm-1": 520, "symmetry": "B3", "area_percent_of_strongest": "<1", "kinetic_energy_and_motion": "O 79%, P 15%"}, {"frequency_cm-1": 521, "symmetry": "B1", "area_percent_of_strongest": "<1", "kinetic_energy_and_motion": "O 67%, Be 17%, P 16%"}, {"frequency_cm-1": 523, "symmetry": "A", "area_percent_of_strongest": 32, "kinetic_energy_and_motion": "O 81%"}, {"frequency_cm-1": 546, "symmetry": "B2", "area_percent_of_strongest": "<1", "kinetic_energy_and_motion": "O 75%, P 21%"}, {"frequency_cm-1": 564, "symmetry": "B3", "area_percent_of_strongest": "<1", "kinetic_energy_and_motion": "O 57%, P 24%, Be 19%"}, {"frequency_cm-1": 573, "symmetry": "B1", "area_percent_of_strongest": "<1", "kinetic_energy_and_motion": "O 60%, P 32%"}, {"frequency_cm-1": 640, "symmetry": "B2", "area_percent_of_strongest": "<1", "kinetic_energy_and_motion": "O 36%, Be 33%, P 31%"}, {"frequency_cm-1": 646, "symmetry": "B3", "area_percent_of_strongest": "<1", "kinetic_energy_and_motion": "O 42%, Be 36%, P 21%"}, {"frequency_cm-1": 658, "symmetry": "B1", "area_percent_of_strongest": "<1", "kinetic_energy_and_motion": "Be 44%, P 32%, O 23%"}, {"frequency_cm-1": 664, "symmetry": "A", "area_percent_of_strongest": 5, "kinetic_energy_and_motion": "Be 48%, O 34%, P 18%"}, {"frequency_cm-1": 680, "symmetry": "A", "area_percent_of_strongest": 42, "kinetic_energy_and_motion": "Be 47%, O 28%, P 26%"}, {"frequency_cm-1": 694, "symmetry": "B2", "area_percent_of_strongest": "<1", "kinetic_energy_and_motion": "Be 62%, P 21%, O 18%"}, {"frequency_cm-1": 695, "symmetry": "B3", "area_percent_of_strongest": "<1", "kinetic_energy_and_motion": "Be 58%, O 22%, P 20%"}, {"frequency_cm-1": 713, "symmetry": "A", "area_percent_of_strongest": 62, "kinetic_energy_and_motion": "O 39%, P 37%, Be 23%"}, {"frequency_cm-1": 734, "symmetry": "B1", "area_percent_of_strongest": "<1", "kinetic_energy_and_motion": "Be 59%, P 24%, O 17%"}, {"frequency_cm-1": 738, "symmetry": "B3", "area_percent_of_strongest": "<1", "kinetic_energy_and_motion": "Be 55%, P 27%, O 17%"}, {"frequency_cm-1": 743, "symmetry": "B2", "area_percent_of_strongest": "<1", "kinetic_energy_and_motion": "Be 57%, O 23%, P 20%"}, {"frequency_cm-1": 746, "symmetry": "B1", "area_percent_of_strongest": "<1", "kinetic_energy_and_motion": "Be 68%, P 19%"}, {"frequency_cm-1": 754, "symmetry": "A", "area_percent_of_strongest": "<1", "kinetic_energy_and_motion": "Be 71%, O 16%"}, {"frequency_cm-1": 769, "symmetry": "A", "area_percent_of_strongest": 1, "kinetic_energy_and_motion": "P 44%, Be 32%, O 24%"}, {"frequency_cm-1": 793, "symmetry": "B3", "area_percent_of_strongest": "<1", "kinetic_energy_and_motion": "P 35%, Be 34%, O 31%"}, {"frequency_cm-1": 794, "symmetry": "B2", "area_percent_of_strongest": "<1", "kinetic_energy_and_motion": "Be 46%, P 32%, O 22%"}, {"frequency_cm-1": 797, "symmetry": "B1", "area_percent_of_strongest": 1, "kinetic_energy_and_motion": "P 61%, O 28%"}, {"frequency_cm-1": 811, "symmetry": "B2", "area_percent_of_strongest": "<1", "kinetic_energy_and_motion": "P 50%, O 36%"}, {"frequency_cm-1": 814, "symmetry": "B3", "area_percent_of_strongest": "<1", "kinetic_energy_and_motion": "P 51%, O 26%, Be 23%"}, {"frequency_cm-1": 818, "symmetry": "B1", "area_percent_of_strongest": "<1", "kinetic_energy_and_motion": "P 40%, O 40%, Be 20%"}, {"frequency_cm-1": 929, "symmetry": "B1", "area_percent_of_strongest": "<1", "kinetic_energy_and_motion": "O 84%; stretches P–O"}, {"frequency_cm-1": 967, "symmetry": "B2", "area_percent_of_strongest": "<1", "kinetic_energy_and_motion": "O 74%, P 21%; stretches P–O"}, {"frequency_cm-1": 1001, "symmetry": "B3", "area_percent_of_strongest": "<1", "kinetic_energy_and_motion": "O 79%, P 20%; stretches P–O"}, {"frequency_cm-1": 1033, "symmetry": "A", "area_percent_of_strongest": 3, "kinetic_energy_and_motion": "O 73%, P 24%; stretches P–O"}, {"frequency_cm-1": 1073, "symmetry": "B1", "area_percent_of_strongest": "<1", "kinetic_energy_and_motion": "O 77%, P 21%; stretches P–O"}, {"frequency_cm-1": 1077, "symmetry": "B3", "area_percent_of_strongest": "<1", "kinetic_energy_and_motion": "O 75%, P 23%; stretches P–O"}, {"frequency_cm-1": 1104, "symmetry": "A", "area_percent_of_strongest": 2, "kinetic_energy_and_motion": "O 73%, P 27%; stretches P–O"}, {"frequency_cm-1": 1108, "symmetry": "B2", "area_percent_of_strongest": 1, "kinetic_energy_and_motion": "O 72%, P 27%; stretches P–O"}, {"frequency_cm-1": 1158, "symmetry": "A", "area_percent_of_strongest": 5, "kinetic_energy_and_motion": "O 91%; stretches P–O"}, {"frequency_cm-1": 1165, "symmetry": "B3", "area_percent_of_strongest": "<1", "kinetic_energy_and_motion": "O 86%; stretches P–O"}, {"frequency_cm-1": 1175, "symmetry": "B2", "area_percent_of_strongest": "<1", "kinetic_energy_and_motion": "O 89%; stretches P–O"}, {"frequency_cm-1": 1189, "symmetry": "A", "area_percent_of_strongest": 2, "kinetic_energy_and_motion": "O 83%; stretches P–O"}, {"frequency_cm-1": 1226, "symmetry": "B1", "area_percent_of_strongest": "<1", "kinetic_energy_and_motion": "O 77%, P 22%; stretches P–O"}, {"frequency_cm-1": 1239, "symmetry": "B2", "area_percent_of_strongest": 3, "kinetic_energy_and_motion": "O 76%, P 20%; stretches P–O"}, {"frequency_cm-1": 1245, "symmetry": "B3", "area_percent_of_strongest": 3, "kinetic_energy_and_motion": "O 75%, P 22%; stretches P–O"}, {"frequency_cm-1": 1257, "symmetry": "A", "area_percent_of_strongest": 100, "kinetic_energy_and_motion": "O 74%, P 26%; stretches P–O"}, {"frequency_cm-1": 1271, "symmetry": "B1", "area_percent_of_strongest": 3, "kinetic_energy_and_motion": "O 58%, P 42%; stretches P–O"}, {"frequency_cm-1": 1285, "symmetry": "B3", "area_percent_of_strongest": 4, "kinetic_energy_and_motion": "O 61%, P 38%; stretches P–O"}, {"frequency_cm-1": 1290, "symmetry": "B2", "area_percent_of_strongest": 1, "kinetic_energy_and_motion": "O 58%, P 41%; stretches P–O"}, {"frequency_cm-1": 1304, "symmetry": "B1", "area_percent_of_strongest": 3, "kinetic_energy_and_motion": "O 61%, P 38%; stretches P–O"}, {"frequency_cm-1": 1316, "symmetry": "A", "area_percent_of_strongest": 25, "kinetic_energy_and_motion": "O 64%, P 36%; stretches P–O"}, {"frequency_cm-1": 1336, "symmetry": "B1", "area_percent_of_strongest": 2, "kinetic_energy_and_motion": "O 64%, P 36%; stretches P–O"}, {"frequency_cm-1": 1385, "symmetry": "B2", "area_percent_of_strongest": "<1", "kinetic_energy_and_motion": "O 63%, P 37%; stretches P–O"}, {"frequency_cm-1": 1406, "symmetry": "B3", "area_percent_of_strongest": 2, "kinetic_energy_and_motion": "O 61%, P 39%; stretches P–O"}], "optical_modes_by_where_symmetry_allows_them": {"Raman": "26A", "Raman and infrared": "27B1 + 26B2 + 26B3"}, "mean_electronic_permittivity": 2.3}, "structure": {"cell": {"a": 10.16, "b": 9.907, "c": 9.063}, "sites": [["Be", "8c", 0.0948, 0.2391, 0.0432], ["P", "4a", 0.9123, 0, 0], ["P", "4b", 0, 0.4446, 0.25], ["P", "8c", 0.2332, 0.3778, 0.7899], ["O", "8c", 0.015, 0.1295, 0.5085], ["O", "8c", 0.0242, 0.3713, 0.1098], ["O", "8c", 0.1173, 0.4559, 0.7112], ["O", "8c", 0.1834, 0.2829, 0.9034], ["O", "8c", 0.1867, 0.0002, 0.3632], ["O", "8c", 0.1856, 0.1795, 0.1706]], "relaxed_in": "r²SCAN", "starting_structure": "a measured one from the Crystallography Open Database"}, "ground_state": {"method": "r²SCAN", "program": "dft", "energy_above_hull_meV_per_atom": 11, "magnetic_order": "none"}, "notes_on_the_results": {"notes": ["In the vibration at 1257 cm⁻¹, with the largest move of an atom taken as 0.1 Å, the first-order changes of length include −0.03 to +0.14 Å for P–O (1.47 to 1.60 Å long, and changing most at 1.48) and −0.10 to −0.03 Å for Be–O (1.59 to 1.63 Å long, and changing most at 1.61).", "For the three strongest lines, the sites with at least 15% of the kinetic energy are: O4 (47%) and P3 (20%) in the A line at 1257 cm⁻¹; P3 (31%) and Be (23%) in the A line at 713 cm⁻¹; Be (47%) in the A line at 680 cm⁻¹. An element's sites are numbered in the structure's order.", "The lowest frequency is too near zero to tell whether the crystal would distort, since for such a vibration a real one under 30 cm⁻¹ can't be told from an imaginary one.", "Polar modes are given at their transverse frequencies, with only the Raman area that is scattered within about 15 cm⁻¹ of those. Their longitudinal and oblique waves scatter at other frequencies, up to 1419 cm⁻¹, and are left out of the lines, the total and the shares.", "The remaining notes are on the crystal's structure and ground state.", "The crystal lies 11 meV per atom above another structure of this formula, a measured one (COD 1007017) in space group P2_1/c."]}, "run_times": {"this_property": ["r²SCAN DFPT Γ-point phonons, permittivity and Born charges with their ground state (36 atoms, 32 k-points, further k-points of its own for the field's response): 93 s on 16 vCPUs (AMD EPYC).", "r²SCAN DFPT Raman tensors and χ⁽²⁾ with their ground state (36 atoms, 18 k-points, further k-points of its own for the field's response): 89 s on 16 vCPUs (Intel Xeon).", "Together these used 49 vCPU-minutes."]}}